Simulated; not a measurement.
{"series": "recombinative desorption, as the crystal changes (reaction: H* + H* → H₂(g); face: (001)-2×1; cover of the other sites: H; site: two neighbouring top atoms that aren't dimerised, of which only the first reacts)", "what_changes": "the crystal", "about": "These values are gathered from the members' own records, and the series may have further members that aren't given here. A pair of members is compared in the methods that have both. The methods disagree on it if two put it in opposite orders, each by more than any stated margin, and it's otherwise too close to tell if one is within that margin. Signs are counted likewise. A percentage is null where the mean size is within the margin. Agreement between methods doesn't show that they're right.", "quantities": [{"quantity": "the barrier from the lowest earlier minimum on the surface to the saddle, in eV", "methods_and_checks": ["Plane-wave PAW DFT on slabs in the DFT code, with no zero-point terms. A learned potential proposed the structures, r²SCAN+rVV10 converged them, and any other method is a single point on those. This sort of step missed our check against measurements. Against 6 measured barriers to the desorption of H₂ from Si, Ge and diamond, and of HCl and HBr from Ge, with zero-point terms added and the lowest of our mechanisms for each, r²SCAN+rVV10 was off by 0.33 eV on average (15% of their mean size), and too high in 4. On the same structures the error was 0.34 eV (15%) in HSE06-D3(BJ), 0.43 eV (19%) in rev-vdW-DF2, 0.49 eV (21%) in RPBE. Of 8 differences over 0.3 eV between those cases, r²SCAN+rVV10 had the right sign in 8, and was off by 0.63 eV (39%) on average. Most of the references rest on desorption peaks with an assumed prefactor, and are uncertain by about 15%. The largest misses, on diamond, are each for one mechanism. RPBE has no dispersion term, so can put a state that dispersion binds, as it does a large adsorbed molecule, far too high. The methods' agreement is therefore also counted without it. A value “on a cluster” is a hybrid's on the slab, corrected to the named method on a cluster that is cut from it, and so isn't independent of that hybrid's."], "members": [{"member": "Ge, with both atoms from the first of two neighbouring top atoms that aren't dimerised (GeH–H and GeH–H)", "note": "Its own record lists a doubt.", "r²SCAN+rVV10": 1.66, "CCSD(T) on a cluster": 1.83, "HSE06-D3(BJ)": 1.73, "rev-vdW-DF2": 1.5, "RPBE": 1.56, "ωB97M-V": 1.83}, {"member": "Si, with both atoms from the first of two neighbouring top atoms that aren't dimerised (SiH–H and SiH–H)", "note": "Its own record lists a doubt.", "r²SCAN+rVV10": 1.96, "CCSD(T) on a cluster": 2.12, "HSE06-D3(BJ)": 1.98, "rev-vdW-DF2": 1.85, "RPBE": 1.89, "ωB97M-V": 2.05}], "agreement": {"margin": 0.03, "all methods but CCSD(T) on a cluster and RPBE": {"on_each_member's_sign": {"agree": 2, "disagree": 0}, "on_each_pair's_order": {"agree": 1, "disagree": 0}}, "all methods": {"on_each_member's_sign": {"agree": 2, "disagree": 0}, "on_each_pair's_order": {"agree": 1, "disagree": 0}}, "HSE06-D3(BJ) against r²SCAN+rVV10": {"on_each_member's_sign": {"agree": 2, "disagree": 0}, "on_each_pair's_order": {"agree": 1, "disagree": 0}, "mean_difference": 0.045, "mean_absolute_difference_as_percent_of_the_mean_size": 2.5, "mean_absolute_difference_in_changes_between_members_as_percent_of_their_mean_size": 16.7}, "rev-vdW-DF2 against r²SCAN+rVV10": {"on_each_member's_sign": {"agree": 2, "disagree": 0}, "on_each_pair's_order": {"agree": 1, "disagree": 0}, "mean_difference": -0.135, "mean_absolute_difference_as_percent_of_the_mean_size": 7.5, "mean_absolute_difference_in_changes_between_members_as_percent_of_their_mean_size": 16.7}, "ωB97M-V against r²SCAN+rVV10": {"on_each_member's_sign": {"agree": 2, "disagree": 0}, "on_each_pair's_order": {"agree": 1, "disagree": 0}, "mean_difference": 0.13, "mean_absolute_difference_as_percent_of_the_mean_size": 7.2, "mean_absolute_difference_in_changes_between_members_as_percent_of_their_mean_size": 26.7}, "CCSD(T) on a cluster against r²SCAN+rVV10": {"on_each_member's_sign": {"agree": 2, "disagree": 0}, "on_each_pair's_order": {"agree": 1, "disagree": 0}, "mean_difference": 0.165, "mean_absolute_difference_as_percent_of_the_mean_size": 9.1, "mean_absolute_difference_in_changes_between_members_as_percent_of_their_mean_size": 3.3}, "RPBE against r²SCAN+rVV10": {"on_each_member's_sign": {"agree": 2, "disagree": 0}, "on_each_pair's_order": {"agree": 1, "disagree": 0}, "mean_difference": -0.085, "mean_absolute_difference_as_percent_of_the_mean_size": 4.7, "mean_absolute_difference_in_changes_between_members_as_percent_of_their_mean_size": 10.0}}}, {"quantity": "the largest rise on the whole way from the reactants to the products, any desorption included, in eV", "methods_and_checks": ["Plane-wave PAW DFT on slabs in the DFT code, with no zero-point terms. A learned potential proposed the structures, r²SCAN+rVV10 converged them, and any other method is a single point on those. This sort of step missed our check against measurements. Against 6 measured barriers to the desorption of H₂ from Si, Ge and diamond, and of HCl and HBr from Ge, with zero-point terms added and the lowest of our mechanisms for each, r²SCAN+rVV10 was off by 0.33 eV on average (15% of their mean size), and too high in 4. On the same structures the error was 0.34 eV (15%) in HSE06-D3(BJ), 0.43 eV (19%) in rev-vdW-DF2, 0.49 eV (21%) in RPBE. Of 8 differences over 0.3 eV between those cases, r²SCAN+rVV10 had the right sign in 8, and was off by 0.63 eV (39%) on average. Most of the references rest on desorption peaks with an assumed prefactor, and are uncertain by about 15%. The largest misses, on diamond, are each for one mechanism. RPBE has no dispersion term, so can put a state that dispersion binds, as it does a large adsorbed molecule, far too high. The methods' agreement is therefore also counted without it. A value “on a cluster” is a hybrid's on the slab, corrected to the named method on a cluster that is cut from it, and so isn't independent of that hybrid's."], "members": [{"member": "Ge, with both atoms from the first of two neighbouring top atoms that aren't dimerised (GeH–H and GeH–H)", "note": "Its own record lists a doubt.", "r²SCAN+rVV10": 1.66, "CCSD(T) on a cluster": 1.83, "HSE06-D3(BJ)": 1.73, "rev-vdW-DF2": 1.5, "RPBE": 1.56, "ωB97M-V": 1.83}, {"member": "Si, with both atoms from the first of two neighbouring top atoms that aren't dimerised (SiH–H and SiH–H)", "note": "Its own record lists a doubt.", "r²SCAN+rVV10": 1.96, "CCSD(T) on a cluster": 2.12, "HSE06-D3(BJ)": 1.98, "rev-vdW-DF2": 1.85, "RPBE": 1.89, "ωB97M-V": 2.05}], "agreement": {"margin": 0.03, "all methods but CCSD(T) on a cluster and RPBE": {"on_each_member's_sign": {"agree": 2, "disagree": 0}, "on_each_pair's_order": {"agree": 1, "disagree": 0}}, "all methods": {"on_each_member's_sign": {"agree": 2, "disagree": 0}, "on_each_pair's_order": {"agree": 1, "disagree": 0}}, "HSE06-D3(BJ) against r²SCAN+rVV10": {"on_each_member's_sign": {"agree": 2, "disagree": 0}, "on_each_pair's_order": {"agree": 1, "disagree": 0}, "mean_difference": 0.045, "mean_absolute_difference_as_percent_of_the_mean_size": 2.5, "mean_absolute_difference_in_changes_between_members_as_percent_of_their_mean_size": 16.7}, "rev-vdW-DF2 against r²SCAN+rVV10": {"on_each_member's_sign": {"agree": 2, "disagree": 0}, "on_each_pair's_order": {"agree": 1, "disagree": 0}, "mean_difference": -0.135, "mean_absolute_difference_as_percent_of_the_mean_size": 7.5, "mean_absolute_difference_in_changes_between_members_as_percent_of_their_mean_size": 16.7}, "ωB97M-V against r²SCAN+rVV10": {"on_each_member's_sign": {"agree": 2, "disagree": 0}, "on_each_pair's_order": {"agree": 1, "disagree": 0}, "mean_difference": 0.13, "mean_absolute_difference_as_percent_of_the_mean_size": 7.2, "mean_absolute_difference_in_changes_between_members_as_percent_of_their_mean_size": 26.7}, "CCSD(T) on a cluster against r²SCAN+rVV10": {"on_each_member's_sign": {"agree": 2, "disagree": 0}, "on_each_pair's_order": {"agree": 1, "disagree": 0}, "mean_difference": 0.165, "mean_absolute_difference_as_percent_of_the_mean_size": 9.1, "mean_absolute_difference_in_changes_between_members_as_percent_of_their_mean_size": 3.3}, "RPBE against r²SCAN+rVV10": {"on_each_member's_sign": {"agree": 2, "disagree": 0}, "on_each_pair's_order": {"agree": 1, "disagree": 0}, "mean_difference": -0.085, "mean_absolute_difference_as_percent_of_the_mean_size": 4.7, "mean_absolute_difference_in_changes_between_members_as_percent_of_their_mean_size": 10.0}}}, {"quantity": "the reaction energy, in eV", "methods_and_checks": ["Plane-wave PAW DFT on slabs in the DFT code, with no zero-point terms. A learned potential proposed the structures, r²SCAN+rVV10 converged them, and any other method is a single point on those. This sort of step missed our check against measurements. Against 6 measured barriers to the desorption of H₂ from Si, Ge and diamond, and of HCl and HBr from Ge, with zero-point terms added and the lowest of our mechanisms for each, r²SCAN+rVV10 was off by 0.33 eV on average (15% of their mean size), and too high in 4. On the same structures the error was 0.34 eV (15%) in HSE06-D3(BJ), 0.43 eV (19%) in rev-vdW-DF2, 0.49 eV (21%) in RPBE. Of 8 differences over 0.3 eV between those cases, r²SCAN+rVV10 had the right sign in 8, and was off by 0.63 eV (39%) on average. Most of the references rest on desorption peaks with an assumed prefactor, and are uncertain by about 15%. The largest misses, on diamond, are each for one mechanism. RPBE has no dispersion term, so can put a state that dispersion binds, as it does a large adsorbed molecule, far too high. The methods' agreement is therefore also counted without it. A value “on a cluster” is a hybrid's on the slab, corrected to the named method on a cluster that is cut from it, and so isn't independent of that hybrid's."], "members": [{"member": "Ge, with both atoms from the first of two neighbouring top atoms that aren't dimerised (GeH–H and GeH–H)", "note": "Its own record lists a doubt.", "r²SCAN+rVV10": 0.91, "CCSD(T) on a cluster": 1.14, "HSE06-D3(BJ)": 0.95, "rev-vdW-DF2": 0.57, "RPBE": 0.43, "ωB97M-V": 1.11}, {"member": "Si, with both atoms from the first of two neighbouring top atoms that aren't dimerised (SiH–H and SiH–H)", "note": "Its own record lists a doubt.", "r²SCAN+rVV10": 1.74, "CCSD(T) on a cluster": 1.91, "HSE06-D3(BJ)": 1.75, "rev-vdW-DF2": 1.51, "RPBE": 1.34, "ωB97M-V": 1.89}], "agreement": {"margin": 0.03, "all methods but CCSD(T) on a cluster and RPBE": {"on_each_member's_sign": {"agree": 2, "disagree": 0}, "on_each_pair's_order": {"agree": 1, "disagree": 0}}, "all methods": {"on_each_member's_sign": {"agree": 2, "disagree": 0}, "on_each_pair's_order": {"agree": 1, "disagree": 0}}, "HSE06-D3(BJ) against r²SCAN+rVV10": {"on_each_member's_sign": {"agree": 2, "disagree": 0}, "on_each_pair's_order": {"agree": 1, "disagree": 0}, "mean_difference": 0.025, "mean_absolute_difference_as_percent_of_the_mean_size": 1.9, "mean_absolute_difference_in_changes_between_members_as_percent_of_their_mean_size": 3.6}, "rev-vdW-DF2 against r²SCAN+rVV10": {"on_each_member's_sign": {"agree": 2, "disagree": 0}, "on_each_pair's_order": {"agree": 1, "disagree": 0}, "mean_difference": -0.285, "mean_absolute_difference_as_percent_of_the_mean_size": 21.5, "mean_absolute_difference_in_changes_between_members_as_percent_of_their_mean_size": 13.3}, "ωB97M-V against r²SCAN+rVV10": {"on_each_member's_sign": {"agree": 2, "disagree": 0}, "on_each_pair's_order": {"agree": 1, "disagree": 0}, "mean_difference": 0.175, "mean_absolute_difference_as_percent_of_the_mean_size": 13.2, "mean_absolute_difference_in_changes_between_members_as_percent_of_their_mean_size": 6.0}, "CCSD(T) on a cluster against r²SCAN+rVV10": {"on_each_member's_sign": {"agree": 2, "disagree": 0}, "on_each_pair's_order": {"agree": 1, "disagree": 0}, "mean_difference": 0.2, "mean_absolute_difference_as_percent_of_the_mean_size": 15.1, "mean_absolute_difference_in_changes_between_members_as_percent_of_their_mean_size": 7.2}, "RPBE against r²SCAN+rVV10": {"on_each_member's_sign": {"agree": 2, "disagree": 0}, "on_each_pair's_order": {"agree": 1, "disagree": 0}, "mean_difference": -0.44, "mean_absolute_difference_as_percent_of_the_mean_size": 33.2, "mean_absolute_difference_in_changes_between_members_as_percent_of_their_mean_size": 9.6}}}]}